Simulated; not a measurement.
{"formula": "Ce2Pd2Cd", "space_group": "P4/mbm", "property": "orbital make-up of the electronic states", "method": {"name": "r²SCAN, with Löwdin's projections of the states", "program": "our DFT code", "known_error": "In our tests on 61 crystals, our DFT code and VASP agreed within 0.05 eV on a centre and 1 point on a share nine times in ten, but another choice of orbitals often changes a share by 10 to 60% of itself, and typically moves a centre by 0.1 eV, or by 0.3 for an early metal's d and 0.7 for a metal's p."}, "notes": ["Our DFT code projects the states on free atoms' orbitals, made orthogonal by Löwdin's method, and our own script averages over energy, so counts and shares are approximate.", "A shell's centre is the mean energy of the middle 80% of its filled states, over all its element's atoms, and its marks are the means around their 10% and 90% points. Its count includes its share of the bonds, so a formally empty shell has one too.", "In our tests against measurement (in arXiv:1505.05245 and arXiv:2007.11150), r²SCAN put the d states of Zn and Cd 1.6 to 3.2 eV too high.", "Energies are from the Fermi level, and states are counted down to −12 eV, or −17 for Ce 5d and Cd 4d. A shell may have gaps between its marks, so its centre is a mean and needn't be a level. Weight in a distant band can pull a mark far out, and the centre too.", "Densities of states are of both spins, and are converged to about 5%, except beside narrow peaks and in dips. Those at the Fermi level are averaged over about 0.1 eV, so beside a steep edge they take in its tail.", "The rest of the states lies in shells that aren't named, such as most elements' outer s, or in no orbital, as between the atoms. Most metals' empty p shells aren't projected on, so their neighbours' counts and shares take in part of that weight.", "The d shell of Ce is wide enough to take in part of the neighbours' states, so its weight in the filled states and at the Fermi level can be too high.", "These states are calculated without spin–orbit coupling, which would split Ce 4f.", "The remaining notes are on the crystal's structure and ground state.", "r²SCAN leaves the 4f electron of trivalent Ce at the Fermi level, which can make an insulator a metal. A partly filled 4f shell has several states in r²SCAN, and a calculation can end in one that is up to 0.1 eV per atom above the lowest.", "r²SCAN can give a metal moments that are too large, or that the real one lacks, and can choose the wrong order."], "caution": "The crystal's structure or ground state is in some doubt; see the notes after the results.", "structure": {"cell": {"a": 7.815, "c": 3.902}, "sites": [["Ce", "4g", 0.1749, 0.6749, 0], ["Pd", "4h", 0.3713, 0.8713, 0.5], ["Cd", "2b", 0, 0, 0.5]], "relaxed_in": "r²SCAN", "starting_structure": "a calculated one from the Materials Project"}, "values": {"filled_shells": {"Ce 5d": {"electrons_per_atom": 2.3, "centre_eV": -2.2, "lower_mark_eV": -4.4, "upper_mark_eV": -0.3}, "Ce 4f": {"electrons_per_atom": 1.2, "centre_eV": -0.35, "lower_mark_eV": -2.1, "upper_mark_eV": -0.1}, "Pd 4d": {"electrons_per_atom": 9.2, "centre_eV": -3.43, "lower_mark_eV": -4.3, "upper_mark_eV": -2.6}, "Cd 4d": {"electrons_per_atom": 9.9, "centre_eV": -8.82, "lower_mark_eV": -8.9, "upper_mark_eV": -8.7}}, "states_at_the_fermi_level_per_eV_per_atom": 0.86, "mean_states_per_eV_per_atom_in_ranges_from_the_fermi_level": {"−1.5 to 0 eV": 0.76, "−0.3 to 0 eV": 1.42, "0 to 0.3 eV": 0.85, "0 to 1.5 eV": 2.23}, "shares_at_the_fermi_level_percent": {"Ce 5d": 41, "Ce 4f": 35, "Pd 4d": 4, "the rest": 20}, "states_at_the_fermi_level_per_eV_per_atom_of_its_element": {"Ce 5d": 0.88, "Ce 4f": 0.74, "Pd 4d": 0.094, "Cd 4d": 0.008}}, "ground_state": {"method": "r²SCAN", "program": "our DFT code", "energy_above_hull_meV_per_atom": 0, "magnetic_order": "antiferromagnetic", "kind_of_order_is_decided_in_this_method": false}, "notes_on_the_results": {"notes": ["Within 1.5 eV of the Fermi level the density of states, per eV and atom and averaged over about 0.1 eV, is highest (6.08) at the upper end of that range. Within 1.5 eV of the Fermi level it is lowest (0.29) at the lower end of that range.", "The remaining notes are on the crystal's structure and ground state.", "The magnetic order is undecided, since the lowest states are too close to rank with confidence.", "A distortion to a lower symmetry strains the crystal by up to 0.3%, which is averaged out in the structure that is given."]}, "run_times": {"this_property": ["Our DFT code, r²SCAN single point with density of states, with its SCF unconverged (20 atoms, 5×5×5 k-mesh, 9×9×9 k-mesh for the density of states, spin-polarised): 10 min on 16 vCPUs (AMD EPYC).", "Our DFT code, r²SCAN single point with density of states (20 atoms, 5×5×5 k-mesh, 9×9×9 k-mesh for the density of states, spin-polarised): 17 min on 32 vCPUs (AMD EPYC).", "Together these used 12 vCPU-hours."]}}